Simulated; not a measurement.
{"formula": "Ca2AlTaO6", "space_group": "P2_1/c", "property": "relaxed structure and ground state", "method": {"name": "r²SCAN+D4", "program": "dft", "in_general": "The crystal is relaxed with density functional theory in a plane-wave PAW code, using r²SCAN+D4, with spin. That is r²SCAN, a meta-GGA functional, with the D4 correction for dispersion forces. DFT starts from a learned potential's guess (PET-MAD or PET-OMat) where that lies near the starting structure, and from the starting structure too where the guess goes far. A few collinear magnetic orders are tried wherever a moment survives, and the relaxation keeps the starting symmetry unless such an order lowers it. All this is at 0 K, for perfectly ordered crystals, without zero-point energy, spin–orbit coupling or a Hubbard U. D4 adds an attraction between pairs of atoms, whose strength goes by their elements, their numbers of neighbours and their estimated charges, and a term for triples. For many elements the pairs' strength can change abruptly with the number of neighbours, which put steps of up to 40 meV per atom in the energies of their measured crystals as we scaled the cells. Such steps turned up with Be, Na, Mg, K, Ca, Cr, Mn, Fe, Co, Ni, Rb, Sr, Tc, Ru, Pd, In, Sn, Cs, Ba, Eu, Re, Os, Tl and Pb, though seldom with some of them. Smaller ones, of up to about 7 meV per atom, also turned up with some of the other elements, most often Mo and W."}, "notes": ["The dispersion term of r²SCAN+D4 can change abruptly with an atom's number of neighbours. As we scaled measured crystals' cells, this put steps of up to 25 meV per atom in the energies of some with Ca. We didn't check this crystal or its elements' references for such a step. One could make its cell and energy wrong."], "structure": {"cell": {"a": 5.35, "b": 5.413, "c": 9.28, "beta": 125.07}, "sites": [["Ca", "4e", 0.2414, 0.0363, 0.749], ["Al", "2a", 0, 0, 0], ["Ta", "2d", 0.5, 0, 0.5], ["O", "4e", 0.1697, 0.217, 0.4624], ["O", "4e", 0.2449, 0.7085, 0.4618], ["O", "4e", 0.3177, 0.0165, 0.245]], "relaxed_in": "r²SCAN+D4", "starting_structure": "a calculated one from the Open Quantum Materials Database", "before_relaxation": {"space_group": "P2_1/c", "cell": {"a": 5.363, "b": 5.422, "c": 9.299, "beta": 125.05}, "sites": [["Ca", "4e", 0.2402, 0.0368, 0.7486], ["Al", "2a", 0, 0, 0], ["Ta", "2d", 0.5, 0, 0.5], ["O", "4e", 0.1678, 0.2178, 0.4607], ["O", "4e", 0.2423, 0.7085, 0.4599], ["O", "4e", 0.3206, 0.0173, 0.2447]]}}, "values": {"volume_Å3_per_atom": 11.0, "density_g_per_cm3": 5.8, "formation_energy_eV_per_atom": -3.408, "band_gap_eV": 4.79, "least_direct_gap_eV": 4.88, "magnetic_order": "none"}, "notes_on_the_results": {"notes": ["Relaxed Ca₂AlTaO₆: space group P2_1/c, 20 atoms in the primitive cell, 11.00 Å³ per atom, 5.80 g/cm³", "Neighbours: Ca has 10 O (8 at 2.34 to 2.67 and 2 at 3.02 to 3.04 Å) [2 more O at 3.21 to 3.22 Å]. Al has 6 O (2 at 1.90 and 4 at 1.91 Å) [AlO₆ octahedron]. Ta has 6 O at 1.98 Å [TaO₆ octahedron]. O1 has 1 Al at 1.91 Å, 1 Ta at 1.98 Å (Al–O–Ta 156°) and 3 Ca (1 at 2.37, 1 at 2.59 and 1 at 2.65 Å). O2 has 1 Al at 1.91 Å, 1 Ta at 1.98 Å (Al–O–Ta 156°) and 3 Ca (1 at 2.37, 1 at 2.58 and 1 at 2.67 Å). O3 has 1 Al at 1.90 Å, 1 Ta at 1.98 Å (Al–O–Ta 156°) and 4 Ca (2 at 2.34 to 2.46 and 2 at 3.02 to 3.04 Å). The shortest Ca–Al distance is 3.14 Å, Ca–Ta 3.15 Å, Ca–Ca 3.75 Å and Al–Ta 3.80 Å.", "Formation energy: −3.408 eV per atom, from fcc Ca (space group Fm-3m), fcc Al (space group Fm-3m), bcc Ta (space group Im-3m) and O₂ molecules.", "Magnetism: no moments survive from a start with parallel spins.", "Band gap (r²SCAN+D4): 4.79 eV, indirect, from a point near k = (0.4, 0.39, −0.4) to Γ. The least direct gap is 4.88 eV, at Γ. Here k is in the reciprocal axes of the conventional cell."]}, "run_times": {"this_calculation": ["r²SCAN+D4 single point (20 atoms, 36 k-points, spin-polarised): 18 s on 4 vCPUs (Intel Xeon).", "r²SCAN+D4 single point (20 atoms, 200 k-points): 10 s on 16 vCPUs (Intel Xeon).", "r²SCAN+D4 relaxation (20 atoms, 36 k-points, 5 steps): 7 s on 16 vCPUs (AMD EPYC).", "r²SCAN+D4 single point with band energies (20 atoms, 36 k-points, bands at 97 k-points): 7 s on 16 vCPUs (AMD EPYC).", "r²SCAN+D4 single point with band energies (20 atoms, 36 k-points, bands at 25 k-points): 18 s on 4 vCPUs (Intel Xeon).", "Together these used 8.8 vCPU-minutes."]}}